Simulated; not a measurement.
{"formula": "HoOF", "space_group": "R-3m", "property": "surface energy and band edges", "of": {"face": "(0 0 0 1)", "termination": "F, with Ho at 1.04 Å beneath it as cut"}, "method": {"name": "r²SCAN on a slab, with HSE06 for the band edges that are marked so", "program": "our DFT code", "known_error": "In our tests on ten faces, ionisation energies were on average 0.4 eV off in HSE06 and 0.8 in r²SCAN, and up to 1.1 and 1.7 too low (MgO), and seven faces' affinities 0.3 and 0.4 eV off on average, and up to 0.9 and 1.2; the surface energy is untested."}, "notes": ["The cut breaks 16.3 Ho–F (2.40 Å) bonds per nm², for the two new faces together.", "The band edges leave out the 4f levels of Ho, which may really lie in the gap and set the ionisation energy or the affinity.", "The slab is bare and stoichiometric. A learned potential (PET-OMat) chose its cut and starting positions, from which r²SCAN relaxed it, with its middle held. A reconstruction may have been missed.", "The remaining notes are on the crystal's structure and ground state.", "Ho is calculated as trivalent, with its 4f electrons held in the core, so their moment and levels are left out. Its PAW file is pslibrary's, regenerated with an added f projector that was set by agreement with VASP.", "The gap in r²SCAN is usually too narrow, but the 4f levels that are left out, above all Pr's and Tb's, can really lie inside a wide gap, and make the real one narrower still."], "caution": "The crystal's structure or ground state is in some doubt; see the notes after the results.", "structure": {"cell": {"a": 3.765, "c": 18.729}, "sites": [["Ho", "6c", 0, 0, 0.2416], ["O", "6c", 0, 0, 0.1212], ["F", "6c", 0, 0, 0.3695]], "relaxed_in": "r²SCAN", "starting_structure": "a calculated one from the Materials Project", "slab": {"atoms": 18, "thickness_A": 18.7, "surface_cell": {"a": 3.77, "b": 3.77, "gamma": 120.0}}}, "values": {"surface_energy_J_per_m2": 0.55, "ionisation_energy_eV": 6.86, "electron_affinity_eV": 1.22, "ionisation_energy_hse06_eV": 7.58, "electron_affinity_hse06_eV": 0.82, "gap_at_face_eV": 5.64, "tensile_surface_stress_averaged_over_directions_N_per_m": 2.3, "outer_atoms_move_out_from_slab_middle_A": {"F": 0.0}}, "ground_state": {"method": "r²SCAN", "program": "our DFT code", "energy_above_hull_meV_per_atom": 0, "magnetic_order_without_4f_moments": "none"}, "notes_on_the_results": {"notes": ["The remaining notes are on the crystal's structure and ground state.", "Only estimates put some other structures of this formula higher, so one may still be lower. They rest on stored DFT results in VASP's r²SCAN, shifted by a fit to the scale of our DFT code's r²SCAN. Only the shift depends on structures that a learned potential relaxed."]}, "run_times": {"this_property": ["The learned potential PET-OMat, first guess at the structure, which DFT may not use (6 atoms): 8 s on 4 vCPUs (AMD EPYC).", "The learned potential PET-OMat, screening and relaxations of candidate slabs, 3 runs (at most 128 atoms): from 34 s (1 face) to 1.9 min (13 faces) on 16 vCPUs, summing to 3.1 min.", "Our DFT code, r²SCAN relaxation in a fixed cell (12 atoms, 25 k-points, cell with vacuum, 4 steps): 6 s on 4 vCPUs (Intel Xeon 6975P-C).", "Our DFT code, r²SCAN single point, 2 runs: 4 s (6 atoms, 144 k-points) and 12 s (12 atoms, 36 k-points, cell with vacuum) on 4 vCPUs.", "Our DFT code, r²SCAN relaxation in a fixed cell (18 atoms, 25 k-points, cell with vacuum, 3 steps): 13 s on 4 vCPUs (AMD EPYC).", "Our DFT code, r²SCAN relaxation in a fixed cell, 4 runs (15 k-points, cell with vacuum): from 14 s (30 atoms, 5 steps) to 24 s (42 atoms, 5 steps) on 16 vCPUs (AMD EPYC), summing to 69 s.", "Our DFT code, r²SCAN single point, 6 runs: from 7 s (12 atoms, 16 k-points, cell with vacuum) to 21 s (30 atoms, 8 k-points, cell with vacuum) on 4 vCPUs (AMD EPYC), summing to 78 s.", "Our DFT code, r²SCAN single point, 4 runs (cell with vacuum): from 10 s (30 atoms, 24 k-points) to 28 s (42 atoms, 24 k-points) on 16 vCPUs (AMD EPYC), summing to 76 s.", "Our DFT code, r²SCAN single point with band energies, 3 runs: from 5 s (6 atoms, 64 k-points, bands at 1 k-point) to 19 s (18 atoms, 36 k-points, bands at 16 k-points, cell with vacuum) on 4 vCPUs (AMD EPYC), summing to 29 s.", "Our DFT code, r²SCAN single point with band energies, 2 runs (42 atoms, cell with vacuum): 28 s (24 k-points, bands at 26 k-points) and 41 s (36 k-points, bands at 32 k-points) on 16 vCPUs (AMD EPYC).", "Our DFT code, HSE06 single point with band energies (6 atoms, 64 k-points, bands at 2 k-points): 11 s on 16 vCPUs (AMD EPYC).", "Our DFT code, HSE06 single point, 3 runs (cell with vacuum): from 16 s (12 atoms, 16 k-points) to 3.6 min (30 atoms, 8 k-points) on 16 vCPUs (AMD EPYC), summing to 7.3 min.", "Together these used 3.9 vCPU-hours.", "These runs were for 3 cuts of its faces together."]}}